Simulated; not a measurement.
{"formula": "Mn2Cr3O12", "space_group": "P2_1/c", "property": "magnetic ground state among collinear orders", "method": {"name": "r²SCAN+U (U = 1.7 eV on Mn and 1 eV on Cr)", "program": "dft", "known_error": "On oxides and halides with a U in our tests, it told rightly whether a magnet has a net moment or is an antiferromagnet in 158 of 184, missed measured ordered moments by 0.3 μB on average, and gave an order to 10 of 11 that really have none. Its competing phases and elements may have used any of our builds. Put on one zero, their energies agreed within 0.13 meV per atom in nine of ten, but about one magnetic run in fifty ended in another state."}, "notes": ["The moments are spins alone, and a site's is that within a sphere whose radius is about 0.4 of its atom's shortest bond.", "A label such as Mn1 counts that element's sites, in the structure's order.", "In our tests on oxides, the gap in r²SCAN with a U missed measured ones by 0.5 eV on average, and was about as often too wide as too narrow."], "caution": "Some of these results are doubtful; see the notes after them.", "structure": {"cell": {"a": 8.825, "b": 8.979, "c": 14.661, "beta": 125.59}, "sites": [["Mn", "4e", 0.1256, 0.0333, 0.379], ["Mn", "4e", 0.3754, 0.0262, 0.1186], ["Cr", "4e", 0.0161, 0.6169, 0.639], ["Cr", "4e", 0.2647, 0.1232, 0.6495], ["Cr", "4e", 0.4374, 0.7473, 0.9876], ["O", "4e", 0.0108, 0.714, 0.1821], ["O", "4e", 0.1047, 0.003, 0.2437], ["O", "4e", 0.1359, 0.0806, 0.69], ["O", "4e", 0.1548, 0.0745, 0.5175], ["O", "4e", 0.1448, 0.6139, 0.5946], ["O", "4e", 0.2001, 0.0686, 0.962], ["O", "4e", 0.2386, 0.6541, 0.9315], ["O", "4e", 0.2983, 0.1938, 0.1611], ["O", "4e", 0.3886, 0.1342, 0.4528], ["O", "4e", 0.4651, 0.0311, 0.7259], ["O", "4e", 0.4307, 0.6618, 0.3898], ["O", "4e", 0.4651, 0.6395, 0.5864]], "relaxed_in": "r²SCAN+U (U = 1.7 eV on Mn and 1 eV on Cr)", "starting_structure": "a calculated one from the Materials Project"}, "values": {"magnetic_order": "antiferromagnetic", "kind_of_order_is_decided_in_this_method": true, "net_moment_μB_per_formula_unit": 0.0, "site_moments_μB": {"Mn1": [3.22, -3.22], "Mn2": [3.23, -3.23], "Cr1": [0.13, -0.13, 0.06, -0.06], "Cr2": [0.03, -0.03], "Cr3": [0.09, -0.09], "O2": [0.04, -0.04, 0.01, -0.01], "O4": [0.03, -0.03], "O6": [0.03, -0.03], "O7": [0.03, -0.03], "O10": [0.03, -0.03], "O12": [0.03, -0.03]}, "list_of_orders": [{"order": "the ground state's order (spins opposed in none of the Mn1–Mn2 pairs at 4.88 Å, all of the Mn1–Mn1 pairs at 5.20 Å and half of the Mn1–Mn2 pairs at 5.38 Å)", "energy_meV_per_magnetic_atom": -4.5}, {"order": "spins opposed in all of the Mn1–Mn2 pairs at 4.88 Å, all of the Mn1–Mn1 pairs at 5.20 Å and all of the Mn1–Mn2 pairs at 5.38 Å", "energy_meV_per_magnetic_atom": -4.4}, {"order": "spins opposed in none of the Mn1–Mn2 pairs at 4.88 Å, all of the Mn1–Mn1 pairs at 5.20 Å and none of the Mn1–Mn2 pairs at 5.38 Å", "energy_meV_per_magnetic_atom": -3.6}, {"order": "parallel spins", "energy_meV_per_magnetic_atom": 0}]}, "ground_state": {"method": "r²SCAN+U", "program": "dft", "energy_above_hull_meV_per_atom": 35}, "notes_on_the_results": {"notes": ["By their coarse meshes of k-points, the list's energies can be several meV off.", "Spins are parallel out to 5.10 Å, and opposed in all of the Mn1–Mn1 pairs at 5.20 Å and in half of the Mn1–Mn2 pairs at 5.38 Å.", "This is the lowest state found from 53 collinear starts. The list's distances and energies, per Mn, are from rougher runs with fewer k-points, on the structure relaxed from parallel spins. With the full k-points, and relaxed only where that promised a gain, this state lies 4.5 meV per Mn below parallel spins. Relaxing this order promised next to no gain, so its structure is the one to which the parallel start relaxed. The list leaves out further states, from −3.5 up.", "The electrons with a U may settle in several states, and this is the lowest that a search found in this cell."]}}